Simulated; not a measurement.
{"formula": "V2ZnAl", "space_group": "P4/mmm", "property": "Bader charges", "method": {"name": "r²SCAN, with Bader's analysis of the density", "program": "our DFT code", "known_error": "In our tests on over 100 crystals, our DFT code's and VASP's mean charges of an element differed by 0.01 e in the median, and by about 0.3 e at most, in perchlorates, where our DFT code's match a calculation with all the electrons."}, "notes": ["A Bader charge is not an oxidation state: in a salt it's usually smaller, and in an alloy it also counts how the atoms share the space.", "Our own script averages the atoms' charges, and gives any maximum of the density on a bond between two like atoms of a non-metal or metalloid to those atoms.", "Electrons between the atoms, as in an electride, count as an atom's unless the density has a maximum there.", "The remaining notes are on the crystal's structure and ground state.", "r²SCAN can give a metal moments that are too large, or that the real one lacks, and can choose the wrong order.", "r²SCAN's large moments on V made several metals' volumes over 5% too large in our tests."], "values": {"mean_charges_e": {"V": 0.44, "Zn": -1.08, "Al": 0.21}, "mean_basin_volumes_Å3": {"V": 12.9, "Zn": 17.5, "Al": 13.5}}, "structure": {"cell": {"a": 3.736, "c": 4.069}, "sites": [["V", "2e", 0, 0.5, 0.5], ["Zn", "1a", 0, 0, 0], ["Al", "1c", 0.5, 0.5, 0]], "relaxed_in": "r²SCAN", "starting_structure": "a calculated one from the Alexandria database"}, "ground_state": {"method": "r²SCAN", "program": "our DFT code", "energy_above_hull_meV_per_atom": 0, "magnetic_order": "antiferromagnetic"}, "run_times": {"this_property": ["Our DFT code, r²SCAN single point with Bader charges (8 atoms, 768 k-points, spin-polarised): 34 s on 4 vCPUs (AMD EPYC)."]}}